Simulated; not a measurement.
{"formula": "CaScSn6", "space_group": "P4/mmm", "property": "orbital make-up of the electronic states", "method": {"name": "r²SCAN, with Löwdin's projections of the states", "program": "our DFT code", "known_error": "In our tests on 61 crystals, our DFT code and VASP agreed within 0.05 eV on a centre and 1 point on a share nine times in ten, but another choice of orbitals often changes a share by 10 to 60% of itself, and typically moves a centre by 0.1 eV, or by 0.3 for an early metal's d and 0.7 for a metal's p."}, "notes": ["Our DFT code projects the states on free atoms' orbitals, made orthogonal by Löwdin's method, and our own script averages over energy, so counts and shares are approximate.", "A shell's centre is the mean energy of the middle 80% of its filled states, over all its element's atoms, and its marks are the means around their 10% and 90% points. Its count includes its share of the bonds, so a formally empty shell has one too.", "Energies are from the Fermi level, and states are counted down to −17 eV. A shell may have gaps between its marks, so its centre is a mean and needn't be a level. Weight in a distant band can pull a mark far out, and the centre too.", "Densities of states are of both spins, and are converged to about 5%, except beside narrow peaks and in dips. Those at the Fermi level are averaged over about 0.1 eV, so beside a steep edge they take in its tail.", "The rest of the states lies in shells that aren't named, such as most elements' outer s, or in no orbital, as between the atoms. Most metals' empty p shells aren't projected on, so their neighbours' counts and shares take in part of that weight.", "The empty d shell of Ca is projected on for the shares, and not for the counts.", "The d shells of Ca and Sc are wide enough to take in part of the neighbours' states, so their weight in the filled states and at the Fermi level can be too high.", "These states are calculated without spin–orbit coupling, which would split Sn 5p.", "The remaining notes are on the crystal's structure and ground state.", "r²SCAN puts grey tin, the reference for Sn, about 0.1 eV per atom too far below white tin, the metal (against the real difference in Mehl et al., arXiv:2010.07168). So a metal's formation energy can be about 0.1 eV too high for each Sn atom, as our fit to measured intermetallics also finds, with a wide scatter. That changes its energy above the hull only where elemental Sn is a competing phase."], "values": {"filled_shells": {"Sc 3d": {"electrons_per_atom": 1.9, "centre_eV": -2.05, "lower_mark_eV": -6.3, "upper_mark_eV": -0.3}, "Sn 5s": {"electrons_per_atom": 1.6, "centre_eV": -7.07, "lower_mark_eV": -10.2, "upper_mark_eV": -2.1}, "Sn 5p": {"electrons_per_atom": 2.7, "centre_eV": -3.3, "lower_mark_eV": -8.1, "upper_mark_eV": -0.8}}, "states_at_the_fermi_level_per_eV_per_atom": 0.4, "mean_states_per_eV_per_atom_in_ranges_from_the_fermi_level": {"−1.5 to 0 eV": 0.44, "−0.3 to 0 eV": 0.34, "0 to 0.3 eV": 0.53, "0 to 1.5 eV": 0.71}, "shares_at_the_fermi_level_percent": {"Sn 5p": 54, "Sc 3d": 23, "Sn 5s": 12, "Ca 3d": 6, "the rest": 6}, "states_at_the_fermi_level_per_eV_per_atom_of_its_element": {"Ca 3d": 0.19, "Sc 3d": 0.74, "Sn 5s": 0.064, "Sn 5p": 0.29}}, "structure": {"cell": {"a": 4.694, "c": 9.214}, "sites": [["Ca", "1a", 0, 0, 0], ["Sc", "1b", 0, 0, 0.5], ["Sn", "1c", 0.5, 0.5, 0], ["Sn", "1d", 0.5, 0.5, 0.5], ["Sn", "4i", 0, 0.5, 0.2587]], "relaxed_in": "r²SCAN", "starting_structure": "a calculated one from the Alexandria database"}, "ground_state": {"method": "r²SCAN", "program": "our DFT code", "energy_above_hull_meV_per_atom": 88, "magnetic_order": "none"}, "notes_on_the_results": {"notes": ["Within 1.5 eV of the Fermi level the density of states, per eV and atom and averaged over about 0.1 eV, is highest (0.93) at +1.00 eV. Within 1.5 eV of the Fermi level it is lowest (0.30) at −0.40 eV."]}, "run_times": {"this_property": ["Our DFT code, r²SCAN single point with density of states, 2 runs (8 atoms, 256 k-points, 1,372-point k-mesh for the density of states): 15 to 16 s each on 16 vCPUs (AMD EPYC).", "Of these, the runs added for the analysis of the shells (methods run: r²SCAN) used 4.0 vCPU-minutes.", "Of these, the runs added for the analysis of the Fermi level (methods run: r²SCAN) used 4.3 vCPU-minutes.", "A calculation may also rest on runs that weren't added for it."]}}